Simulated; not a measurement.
{"formula": "KAg4F7", "space_group": "Cm", "property": "Bader charges", "method": {"name": "r²SCAN, with Bader's analysis of the density", "program": "our DFT code", "known_error": "In our tests on over 100 crystals, our DFT code's and VASP's mean charges of an element differed by 0.01 e in the median, and by about 0.3 e at most, in perchlorates, where our DFT code's match a calculation with all the electrons."}, "notes": ["Sites are numbered by element in the order of the structure's list, and are given only where an element's atoms differ by 0.05 e or more.", "A Bader charge is not an oxidation state: in a salt it's usually smaller, and in an alloy it also counts how the atoms share the space.", "Our own script averages the atoms' charges, and gives any maximum of the density on a bond between two like atoms of a non-metal or metalloid to those atoms.", "The remaining notes are on the crystal's structure and ground state.", "r²SCAN can choose the wrong magnetic order, or give one to a crystal that really has none."], "caution": "The crystal's structure or ground state is in some doubt; see the notes after the results.", "structure": {"cell": {"a": 5.71, "b": 18.566, "c": 3.405, "beta": 100.09}, "sites": [["K", "2a", 0, 0, 0], ["Ag", "4b", 0.0072, 0.3917, 0.2763], ["Ag", "4b", 0.0209, 0.2013, 0.6183], ["F", "2a", 0.6288, 0, 0.3733], ["F", "4b", 0.2268, 0.0878, 0.5852], ["F", "4b", 0.2852, 0.3696, 0.9686], ["F", "4b", 0.3625, 0.213, 0.1543]], "relaxed_in": "r²SCAN", "starting_structure": "a calculated one from the Alexandria database"}, "values": {"mean_charges_e": {"K": 0.89, "Ag": 1.01, "F": -0.7}, "charges_of_unlike_sites_e": {"Ag1": 1.18, "Ag2": 0.83}, "mean_basin_volumes_Å3": {"K": 17.4, "Ag": 16.8, "F": 13.3}}, "ground_state": {"method": "r²SCAN", "program": "our DFT code", "energy_above_hull_meV_per_atom": 6, "magnetic_order": "antiferromagnetic"}, "notes_on_the_results": {"notes": ["The remaining notes are on the crystal's structure and ground state.", "The crystal's relaxation began in space group P1 with 12 atoms in the primitive cell, and ended within 0.03 Å of the higher symmetry of space group Cm.", "Without a U, the gap in r²SCAN of a compound with moments on an open d shell can be several times too narrow."]}, "run_times": {"this_property": ["Our DFT code, r²SCAN single point with Bader charges (24 atoms, 140 k-points, spin-polarised): 2.5 min on 16 vCPUs (Intel Xeon)."]}}